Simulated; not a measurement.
{"title": "On bare Cr₂O₃(01-12), one Cr atom takes 3 CH₃COO", "sort": "removal by an acid", "process": "A model of a step in thermal atomic layer etching. Materials and reagents are varied systematically, so this pair needn't be a known or workable etch.", "surface": "bare Cr₂O₃(01-12). The reacting atom is one of the top Cr atoms, chosen for its low coordination. It starts with 5 O as neighbours.", "notation": "Each energy is that of its equation's right side less the left, so it's negative where energy is released. What isn't in square brackets is a gas.", "series": [{"series": "On oxides, a metal atom takes 3 CH₃COO", "what_changes": "the surface", "here": "bare Cr₂O₃(01-12)"}, {"series": "On bare Cr₂O₃(01-12), one Cr atom takes 3 of an anionic ligand", "what_changes": "the ligand", "here": "CH₃COO"}, {"series": "On bare Cr₂O₃(01-12), one Cr atom takes one CH₃COO after another", "what_changes": "their number", "here": 3}, {"series": "On oxides, a metal atom takes as many CH₃COO as its valence", "what_changes": "the surface", "here": "bare Cr₂O₃(01-12)"}], "method": {"slab": "The slab was cut from the crystal, at r²SCAN+rVV10's lattice, as a stoichiometric and nonpolar one whose ending the learned potential PET-MAD chose. Both its sides were relaxed in r²SCAN+rVV10 before its lowest atoms were held. Its ions start in high spin, in an antiferromagnetic order. The searches for lower electronic states keep that order, and no Hubbard U is used. For this record DFT relaxed all but the 40 held atoms of the slab's 150 (Cr₆₀O₉₀), in a periodic cell of 11.22 by 11.79 Å at 86° (1.32 nm²) that is 30 Å high.", "dft": "Plane-wave PAW DFT in our DFT code, with a cutoff of 570 eV (around which the plane waves fade out), the Γ point alone, Gaussian smearing of 0.02 eV and a dipole correction. Each gas is one molecule in a box, at the same cutoff. Structures were converged on r²SCAN+rVV10's own forces, to 0.03 eV/Å unless a doubt says otherwise, by our optimiser, in which a learned potential only chooses the next point. Each energy is then a single point with a search for lower electronic states, magnetic ones included. The values in HSE06-D3(BJ), rev-vdW-DF2, RPBE and ωB97M-V are such single points on r²SCAN+rVV10's structures, and not those methods' own minima or saddles. RPBE has no dispersion term, so can put a state that dispersion binds, as it does a large adsorbed molecule, far too high.", "search": "Each changed surface was searched with the potential PET-MAD-S 1.6, learned from r²SCAN without spin, with D3(BJ) added, in 528 to 624 relaxations from random starts, short hot dynamics, ligands placed anew, hops of anions and hops of protons. That potential was shown Ga in place of Cr. The lowest forms were then annealed and ranked again by a second learned potential, for further starts. Only forms in which every ligand is whole and bonded to the reacting atom, and no other metal atom has moved by over 1.6 Å, were counted. Those counts include a deeper search, from new starts and with more moves of anions, for the surface with 2 CH₃COO on its Cr atom and 2 H on its O atoms, the surface with 3 CH₃COO on its Cr atom and 3 H on its O atoms and the surface without its Cr atom and with 3 H in its place. The vacancy was also searched without the limit on moves, which gained 0.1 eV at most. Molecules' shapes and spins were searched with the learned potential OrbMol-v2. DFT relaxed the lowest one or few of each, and its own lowest is given. A lower form may exist.", "crystal": "The bulk crystal is Cr₂O₃ in the space group R-3c, relaxed in r²SCAN+rVV10, with a 5×5×5 mesh of k-points. It starts as an antiferromagnet, and its largest moment in μB ends at 2.7 in HSE06-D3(BJ), 2.5 in RPBE, 2.5 in rev-vdW-DF2, 2.6 in r²SCAN+rVV10 and 2.7 in ωB97M-V."}, "known_errors": ["This sort missed our check against whether acetylacetone etches oxide powders continuously, a little or not at all, which tests only an order. Over 9 cases, the energy of an atom's whole removal from one flat face in r²SCAN+rVV10 put 7 of 20 like pairs (35%) in the measured order, where the mark was 75% and chance gives 50%. So these energies alone don't tell which oxides an acid etches. No other acid was tested. Split afterwards, 4 of 6 pairs of one valence were right, but only 3 of the other 14. The likely reason is that these energies lack the entropy of the gas that is used up, and so favour a metal that takes more ligands.", "A search with twice the effort and another seed led DFT to a form of one of the changed surfaces over 0.1 eV lower in 11 of 46 repeated cases (by up to 1.33 eV). Those repeats were made without any deeper search. On halides, slabs with 1.5 to 2.1 times the atoms changed 12 cases' energies by 0.076 eV on average (2.1% of their mean size), and by at most 0.22. VASP, on the same structures and where it found the same total moments, changed 26 cases' energies by 0.035 eV on average (1.3% of their mean size), and by at most 0.18. A finer k-mesh changed 24 cases' energies by 0.007 eV on average (0.2% of their mean size), and by at most 0.08.", "With two or more ligands on the atom, one search alone can miss a far lower form. ", "Molecules and crystals passed our check of the changes between like cases, against measured or tabulated enthalpies, which include the vibrations that these energies lack. r²SCAN+rVV10's mean errors, with their shares of the enthalpies' mean size, were 0.17 eV (5%) for 19 sublimations of halides, 0.10 eV (9%) for 13 gaseous dimers and adducts, 0.31 eV (33%) for 9 gas reactions that each exchange two to four F for Cl (half of it from InF₃ alone) and 0.33 eV (35%) for 4 reactions that form gaseous acetylacetonates. In the first two groups its values mostly lie above the enthalpies. On r²SCAN+rVV10's structures the four shares were 4, 8, 50 and 52% in HSE06-D3(BJ); 11, 10, 39 and 46% in rev-vdW-DF2; 43, 42, 41 and 53% in RPBE; 4, 5, 35 and 24% in ωB97M-V.", "Energies are electronic ones, extrapolated to no smearing, with no zero-point, thermal or entropy terms and no spin–orbit coupling. They hold for this slab and coverage, and the slab's size wasn't varied for this case.", "These are differences between minima. No barrier was calculated, nor any decomposition of the ligands, and each gas is the one written molecule, though some would condense or form larger ones."], "values": [{"quantity": "energy to take up the last ligand from its acid", "definition": "[the surface with 2 CH₃COO on its Cr atom and 2 H on its O atoms] + CH₃COOH → [the surface with 3 CH₃COO on its Cr atom and 3 H on its O atoms]", "eV": {"r²SCAN+rVV10": -2.5, "HSE06-D3(BJ)": -2.4, "rev-vdW-DF2": -2.06, "RPBE": -1.26, "ωB97M-V": -2.63}, "agreement": "The 4 methods with dispersion agree on the sign, and span 0.57 eV, or 23% of r²SCAN+rVV10's value. RPBE, without dispersion, has the same sign as r²SCAN+rVV10."}, {"quantity": "energy for the atom to leave with its ligands", "definition": "[the surface with 3 CH₃COO on its Cr atom and 3 H on its O atoms] → [the surface without its Cr atom and with 3 H in its place] + Cr(CH₃COO)₃", "eV": {"r²SCAN+rVV10": 6.09, "HSE06-D3(BJ)": 5.99, "rev-vdW-DF2": 5.15, "RPBE": 2.65, "ωB97M-V": 6.45}, "agreement": "The 4 methods with dispersion agree on the sign, and span 1.30 eV, or 21% of r²SCAN+rVV10's value. RPBE, without dispersion, has the same sign as r²SCAN+rVV10."}, {"quantity": "energy of the whole removal from this site", "definition": "[the starting surface] + 3 CH₃COOH → [the surface without its Cr atom and with 3 H in its place] + Cr(CH₃COO)₃", "eV": {"r²SCAN+rVV10": -1.41, "HSE06-D3(BJ)": -1.16, "rev-vdW-DF2": -1.04, "RPBE": -0.75, "ωB97M-V": -1.36}, "agreement": "The 4 methods with dispersion agree on the sign, and span 0.37 eV, or 26% of r²SCAN+rVV10's value. RPBE, without dispersion, has the same sign as r²SCAN+rVV10."}, {"quantity": "energy of the whole removal from the bulk crystal", "definition": "[one Cr atom's share of the bulk crystal] + 3 CH₃COOH → Cr(CH₃COO)₃ + 1.5 H₂O", "eV": {"r²SCAN+rVV10": 0.5, "HSE06-D3(BJ)": 0.59, "rev-vdW-DF2": 0.51, "RPBE": 0.01, "ωB97M-V": 0.59}, "agreement": "The 4 methods with dispersion agree on the sign, and span 0.09 eV, or 18% of r²SCAN+rVV10's value."}], "notes": ["In the search for the surface with 2 CH₃COO on its Cr atom and 2 H on its O atoms, the learned potential met a form 0.74 eV below its own lowest, in which a ligand was no longer bonded to the reacting atom, and which DFT didn't calculate. That form was passed over, so the state may be metastable.", "With 2 CH₃COO, 1 of the surface's own O has changed site. That state's energy includes this, on which the methods can differ much.", "In the search for the surface with 3 CH₃COO on its Cr atom and 3 H on its O atoms, the learned potential met a form 0.55 eV below its own lowest, in which a ligand was no longer bonded to the reacting atom, and which DFT didn't calculate. That form was passed over, so the state may be metastable.", "With 3 CH₃COO, the Cr atom has moved 2.1 Å from its site, and is already partly removed."], "states": {"about": "All of these are r²SCAN+rVV10's, unless a key names another method. An atom's number is its place in the cell, and a bonded neighbour is any atom within about 1.3 times the sum of the covalent radii. Atoms' moments are Hirshfeld's. A slab's gap and edges are those of the whole thin slab at its k-points, surface states and underside included, so they aren't the material's own. Where a molecule has no bound empty level, its LUMO is a state of its box. The dipole is the whole cell's, and is positive where its positive end is on top. Numbers differ from state to state. Positions are those of the reacting atom, its ligands and their bonded neighbours, or of the atoms around a vacancy, with the vacuum along +z.", "each": [{"state": "the starting surface", "formula": "Cr₆₀O₉₀", "bonded_neighbours_Å": {"Cr60": "O133 1.88, O130 1.92, O131 1.94, O117 1.98, O127 2.04"}, "bonds_that_tie_it_to_the_surface_Å": {"Cr60": [1.88, 1.92, 1.94, 1.98, 2.04]}, "bader_charges_e": {"Cr60": 1.8}, "moments_muB": {"cell": 0.0, "Cr60": 2.66, "sizes on the other Cr": "2.56 to 2.66"}, "gap_eV": {"r²SCAN+rVV10": 1.7, "HSE06-D3(BJ)": 3.54}, "band_edges_from_the_vacuum_eV": {"r²SCAN+rVV10": {"highest_filled": -5.16, "lowest_empty": -3.45}, "HSE06-D3(BJ)": {"highest_filled": -6.39, "lowest_empty": -2.85}}, "dipole_e_Å": 0.0, "positions_Å": "Cr60 1.31 7.80 14.93; O117 2.99 8.68 14.37; O127 2.21 6.06 14.37; O130 0.54 7.76 13.18; O131 -0.12 6.57 15.38; O133 0.35 9.36 15.38"}, {"state": "the surface with 2 CH₃COO on its Cr atom and 2 H on its O atoms", "formula": "Cr₆₀C₄H₈O₉₄", "other_starts_relaxed_by_dft_lie_higher_by_eV": [0.42, 0.57], "bonded_neighbours_Å": {"Cr60": "O117 1.89, O133 1.90, O159 1.96, O130 2.02, O127 2.06, O151 2.20", "H158": "O134 1.02", "H166": "O131 0.96"}, "bonds_that_tie_it_to_the_surface_Å": {"Cr60": [1.89, 1.9, 2.02, 2.06]}, "ligands'_bonds_to_metal_atoms_Å": ["CH₃COO: O151–Cr13 2.15, O151–Cr36 2.15, O151–Cr60 2.20, O154–Cr57 2.06", "CH₃COO: O159–Cr60 1.96, O162–Cr53 1.96"], "rise_from_its_starting_place_Å": 0.09, "bader_charges_e": {"Cr60": 1.85, "O151": -1.27, "O154": -1.23, "O159": -1.25, "O162": -1.23, "sum over the ligands": -1.34}, "moments_muB": {"cell": 0.0, "Cr60": 2.65, "sizes on the other Cr": "2.55 to 2.66"}, "gap_eV": {"r²SCAN+rVV10": 1.62, "HSE06-D3(BJ)": 3.42}, "dipole_e_Å": 0.33}, {"state": "the surface with 3 CH₃COO on its Cr atom and 3 H on its O atoms", "formula": "Cr₆₀C₆H₁₂O₉₆", "other_starts_relaxed_by_dft_lie_higher_by_eV": [0.66, 0.81], "bonded_neighbours_Å": {"Cr60": "O133 1.89, O117 1.97, O138 1.98, O151 2.00, O162 2.05, O167 2.16", "H158": "O131 0.98", "H166": "O136 0.99", "H174": "O139 0.97"}, "bonds_that_tie_it_to_the_surface_Å": {"Cr60": [1.89, 1.97, 1.98]}, "ligands'_bonds_to_metal_atoms_Å": ["CH₃COO: O151–Cr60 2.00, O154–Cr33 1.99", "CH₃COO: O159–Cr57 2.02, O162–Cr60 2.05", "CH₃COO: O167–Cr53 2.05, O167–Cr60 2.16, O170–Cr59 2.00"], "rise_from_its_starting_place_Å": 1.16, "bader_charges_e": {"Cr60": 1.87, "O151": -1.25, "O154": -1.24, "O159": -1.26, "O162": -1.28, "O167": -1.28, "O170": -1.23, "sum over the ligands": -2.08}, "moments_muB": {"cell": 0.0, "Cr60": 2.7, "sizes on the other Cr": "2.53 to 2.67"}, "gap_eV": {"r²SCAN+rVV10": 1.41, "HSE06-D3(BJ)": 3.09}, "band_edges_from_the_vacuum_eV": {"r²SCAN+rVV10": {"highest_filled": -4.06, "lowest_empty": -2.65}, "HSE06-D3(BJ)": {"highest_filled": -5.18, "lowest_empty": -2.09}}, "dipole_e_Å": 0.73, "positions_Å": "Cr33 0.48 11.27 15.03; Cr53 4.96 8.97 14.95; Cr57 2.36 4.33 15.05; Cr59 3.97 12.33 15.02; Cr60 2.20 9.27 16.09; O117 3.05 8.74 14.40; O131 -0.22 6.62 15.44; O133 0.44 9.34 15.42; O136 4.68 6.98 15.45; O138 2.40 11.10 15.37; O139 2.91 13.98 15.52; O151 1.57 10.08 17.81; C152 0.80 11.08 17.91; C153 0.55 11.61 19.30; O154 0.25 11.70 16.96; H155 -0.40 12.13 19.34; H156 0.59 10.80 20.02; H157 1.34 12.32 19.54; H158 0.07 7.56 15.49; O159 1.89 5.14 16.84; C160 1.69 6.34 17.18; C161 0.69 6.60 18.26; O162 2.36 7.33 16.73; H163 1.20 6.55 19.23; H164 0.27 7.61 18.16; H165 -0.10 5.85 18.24; H166 3.90 6.89 16.06; O167 4.23 9.60 16.76; C168 4.57 10.69 17.37; C169 4.97 10.52 18.80; O170 4.57 11.83 16.87; H171 4.18 9.99 19.33; H172 5.86 9.89 18.83; H173 5.18 11.48 19.27; H174 2.28 13.78 16.22"}, {"state": "CH₃COOH", "formula": "C₂H₄O₂", "bonded_neighbours_Å": {"H1": "O2 0.97"}, "bader_charges_e": {"H1": 0.59, "O5": -1.23}}, {"state": "the surface without its Cr atom and with 3 H in its place", "formula": "Cr₅₉H₃O₉₀", "other_starts_relaxed_by_dft_lie_higher_by_eV": [0.13, 0.22, 0.26], "bonded_neighbours_Å": {"H150": "O135 0.97", "H151": "O132 0.98", "H152": "O130 0.97", "O132": "H151 0.98, Cr33 1.99, Cr34 2.02", "O129": "Cr47 1.88, Cr34 1.89, Cr13 1.93", "O130": "H152 0.97, Cr36 1.91, Cr13 2.01", "O116": "Cr48 1.92, Cr53 1.95, Cr49 1.96", "O126": "Cr49 1.89, Cr57 1.90, Cr13 1.94"}, "moments_muB": {"cell": -3.0, "sizes on the other Cr": "2.54 to 2.67"}, "gap_eV": {"r²SCAN+rVV10": 1.39, "HSE06-D3(BJ)": 3.06}, "dipole_e_Å": 0.19, "positions_Å": "O116 3.07 8.73 14.39; O126 2.26 5.99 14.35; O129 0.50 7.75 13.10; O130 -0.21 6.54 15.50; O132 0.46 9.34 15.41; O135 4.69 6.99 15.48; H150 3.95 6.80 16.08; H151 1.37 8.99 15.26; H152 0.10 7.45 15.64"}, {"state": "Cr(CH₃COO)₃", "formula": "CrC₆H₉O₆", "bonded_neighbours_Å": {"Cr1": "O12 2.00, O19 2.00, O9 2.00, O16 2.00, O2 2.00, O5 2.00, C10 2.34, C17 2.34, C3 2.34"}, "bader_charges_e": {"Cr1": 1.86, "O2": -1.2, "O5": -1.2, "O9": -1.2, "O12": -1.2, "O16": -1.2, "O19": -1.2}, "moments_muB": {"molecule": 3.0, "Cr1": 2.8}, "homo_lumo_gap_eV": {"r²SCAN+rVV10": 3.91, "HSE06-D3(BJ)": 5.93}, "positions_Å": "Cr1 8.68 10.41 9.28; O2 8.38 11.05 7.41; C3 7.67 12.00 7.88; C4 6.99 12.97 6.99; O5 7.54 12.05 9.15; H6 6.83 13.91 7.52; H7 6.02 12.56 6.71; H8 7.57 13.12 6.08; O9 10.31 11.45 9.79; C10 10.10 11.11 11.00; C11 10.98 11.59 12.10; O12 9.09 10.37 11.24; H13 10.98 10.88 12.92; H14 11.99 11.77 11.73; H15 10.58 12.54 12.47; O16 7.31 8.97 9.13; C17 8.26 8.14 8.94; C18 7.99 6.70 8.69; O19 9.45 8.60 8.96; H20 7.06 6.39 9.18; H21 7.87 6.56 7.61; H22 8.83 6.09 9.02"}, {"state": "H₂O", "formula": "H₂O", "bonded_neighbours_Å": {"H1": "O2 0.96"}, "bader_charges_e": {"H1": 0.57, "O2": -1.14}}]}, "run_times": ["r²SCAN+rVV10 relaxation in our DFT code, with the learned potential PET-MAD choosing the steps, 15 runs (150 to 174 atoms): 274 to 835 s each on 16 vCPUs (AMD EPYC, AMD EPYC 9755, Intel Xeon).", "r²SCAN+rVV10 single point in our DFT code, with a search for lower electronic states, 15 runs (150 to 174 atoms): 127 to 334 s each on 16 vCPUs (AMD EPYC, AMD EPYC 9755).", "search for low forms with the learned potential PET-MAD and D3(BJ), 9 runs (152 to 174 atoms): 1,529 to 5,172 s each on 16 vCPUs (AMD EPYC, Intel Xeon).", "search for low forms with the learned potential PET-MAD and D3(BJ) (150 atoms): 2,952 s on 32 vCPUs (AMD EPYC).", "rev-vdW-DF2 single point in our DFT code, with a search for lower electronic states, 5 runs (150 to 174 atoms): 69 to 106 s each on 16 vCPUs (AMD EPYC).", "RPBE single point in our DFT code, with a search for lower electronic states, 5 runs (150 to 174 atoms): 64 to 148 s each on 16 vCPUs (AMD EPYC).", "HSE06-D3(BJ) single point in our DFT code, with a search for lower electronic states, 3 runs (150 to 152 atoms): 23 to 34 s each on one H200.", "ωB97M-V single point in our DFT code, with a search for lower electronic states, 3 runs (150 to 152 atoms): 69 to 76 s each on one H200.", "anneals by molecular dynamics, and relaxations with a learned potential, and not DFT, 4 runs (152 to 174 atoms): 60 to 127 s each on one shared H100.", "HSE06-D3(BJ) single point in our DFT code, with a search for lower electronic states, 2 runs (166 to 174 atoms): 31 to 34 s each on one H100.", "ωB97M-V single point in our DFT code, with a search for lower electronic states, 2 runs (166 to 174 atoms): 83 to 91 s each on one H100.", "search for a molecule's low forms with the learned potential OrbMol-v2, 3 runs (3 to 22 atoms): 8 to 142 s each on 8 vCPUs (AMD EPYC, Intel Xeon).", "r²SCAN+rVV10 relaxation of a molecule in our DFT code, with the learned potential OrbMol-v2 choosing the steps, 3 runs (3 to 22 atoms): 14 to 141 s each on 16 vCPUs (AMD EPYC).", "r²SCAN+rVV10 single point of a molecule in our DFT code, with a search for lower electronic states, 2 runs (3 to 8 atoms): 32 to 40 s each on 8 vCPUs (AMD EPYC).", "rev-vdW-DF2 single point of a molecule in our DFT code, with a search for lower electronic states, 2 runs (3 to 8 atoms): 18 to 25 s each on 8 vCPUs (AMD EPYC).", "RPBE single point of a molecule in our DFT code, with a search for lower electronic states, 2 runs (3 to 8 atoms): 11 to 12 s each on 8 vCPUs (AMD EPYC).", "HSE06-D3(BJ) single point of a molecule in our DFT code, with a search for lower electronic states, 2 runs (3 to 8 atoms): 20 to 28 s each on 8 vCPUs (AMD EPYC).", "ωB97M-V single point of a molecule in our DFT code, with a search for lower electronic states, 2 runs (3 to 8 atoms): 66 to 117 s each on 8 vCPUs (AMD EPYC).", "r²SCAN+rVV10 single point of a molecule in our DFT code, with a search for lower electronic states (22 atoms): 293 s on 16 vCPUs (Intel Xeon).", "rev-vdW-DF2 single point of a molecule in our DFT code, with a search for lower electronic states (22 atoms): 54 s on 16 vCPUs (AMD EPYC).", "RPBE single point of a molecule in our DFT code, with a search for lower electronic states (22 atoms): 44 s on 16 vCPUs (AMD EPYC).", "HSE06-D3(BJ) single point of a molecule in our DFT code, with a search for lower electronic states (22 atoms): 13 s on one H100.", "ωB97M-V single point of a molecule in our DFT code, with a search for lower electronic states (22 atoms): 79 s on one H100.", "r²SCAN+rVV10 single point of the bulk crystal in our DFT code, with a search for lower electronic states (10 atoms): 11 s on 16 vCPUs (AMD EPYC).", "rev-vdW-DF2 single point of the bulk crystal in our DFT code, with a search for lower electronic states (10 atoms): 7 s on 16 vCPUs (AMD EPYC).", "RPBE single point of the bulk crystal in our DFT code, with a search for lower electronic states (10 atoms): 6 s on 16 vCPUs (AMD EPYC).", "HSE06-D3(BJ) single point of the bulk crystal in our DFT code, with a search for lower electronic states (10 atoms): 14 s on one H200.", "ωB97M-V single point of the bulk crystal in our DFT code, with a search for lower electronic states (10 atoms): 18 s on one H200."]}